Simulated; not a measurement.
{"formula": "Sr2Ag2In", "space_group": "C2/c", "property": "electric field gradients and quadrupole couplings", "method": {"name": "r²SCAN", "program": "dft", "known_error": "In our tests on 74 crystals, 83 quadrupole couplings of various elements lay typically 10% from the measured ones, and within 25% four times in five, though small ones can be far off."}, "notes": ["The gradients are for atoms at rest. Vzz is the tensor's principal value of largest size. A coupling is the size of eQVzz/h, for the isotope's tabulated quadrupole moment Q (Stone, IAEA, INDC(NDS)-0833, 2021).", "Spin–orbit coupling is left out, which can move the gradients at and beside In. In our tests it moved some heavy elements' by next to nothing, and Bi's in Bi₂Se₃ by over half."], "caution": "Some of these results are doubtful; see the notes after them.", "structure": {"cell": {"a": 10.689, "b": 6.164, "c": 8.856, "beta": 103.8}, "sites": [["Sr", "8f", 0.1494, 0.1445, 0.1492], ["Ag", "8f", 0.134, 0.3657, 0.4956], ["In", "4e", 0, 0.659, 0.25]], "relaxed_in": "r²SCAN", "starting_structure": "a guess, made by putting other elements into another crystal's structure, and relaxing or resizing it with learned potentials"}, "values": {"sites": {"Sr": {"Vzz_1e21_V_per_m2": 2.55, "asymmetry": 0.52, "isotope": "87Sr", "quadrupole_coupling_size_MHz": 18.8, "highest_NQR_line_MHz": 3.07}, "Ag": {"Vzz_1e21_V_per_m2": 12.9, "asymmetry": 0.18}, "In": {"Vzz_1e21_V_per_m2": -1.37, "asymmetry": 0.09, "Vzz_axis": "at 44° to its shortest bond (to Ag)", "isotope": "115In", "quadrupole_coupling_size_MHz": 25.5, "highest_NQR_line_MHz": 4.25}}}, "ground_state": {"method": "r²SCAN", "program": "dft", "energy_above_hull_meV_per_atom": 1, "magnetic_order": "none"}, "notes_on_the_results": {"notes": ["At In, a coarser mesh of k-points changes the gradient by 8%.", "By Löwdin's projections, In's p orbital along the axis of Vzz holds 0.93 electrons, and the two across it 0.89 each on average. These counts move charge from anions to cations, so they compare only between sites with like neighbours, and to about 0.03 electron. In our tests an imbalance of under 0.2 electron followed the gradient poorly.", "At Sr and Ag, a coarser mesh of k-points may change the gradient by up to a quarter, or by 0.04 × 10²¹ V/m² where it is small.", "The remaining notes are on the crystal's structure and ground state.", "Learned potentials relaxed some other structures of this formula and put them higher, and DFT didn't calculate them, so one may still be lower."]}, "run_times": {"this_property": ["r²SCAN single point with electric field gradients, 2 runs (10 atoms): 19 s (726 k-points) and 37 s (1,521 k-points) on 16 vCPUs (AMD EPYC).", "r²SCAN single point (10 atoms, 320 k-points): 19 s on 16 vCPUs (AMD EPYC).", "Together these used 20 vCPU-minutes."]}}